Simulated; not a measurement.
{"formula": "Fe5Ni4Cu", "space_group": "P-1", "property": "electric field gradients and quadrupole couplings", "method": {"name": "r²SCAN", "program": "our DFT code", "known_error": "In our tests on 74 crystals, none a known magnet or with a U, 83 quadrupole couplings lay typically 10% from the measured ones, but small ones can be far off, and in four salts with nearly degenerate d orbitals Fe's Mössbauer splittings were mostly 1.6 to 3 times too large."}, "notes": ["The gradients are for atoms at rest. Vzz is the tensor's principal value of largest size. A coupling is the size of eQVzz/h, for the isotope's tabulated quadrupole moment Q (Stone, IAEA, INDC(NDS)-0833, 2021). A site's number counts its element's sites in the structure's order.", "The gradients are those of the magnetic state, whose order, uneven filling of the orbitals or slight distortion can give a site a gradient or an asymmetry that the structure's symmetry forbids. Where it makes a site's atoms differ, the largest is given. An NQR line leaves out the hyperfine field of that order, which would split it.", "The remaining notes are on the crystal's structure and ground state.", "r²SCAN puts the magnetic metals Cr, Fe and Co too low in energy beside many of their compounds, so one that has been made can seem unstable, most of all where that element is among its competing phases.", "r²SCAN can give a metal moments that are too large, or that the real one lacks, and can choose the wrong order."], "caution": "Some of these results are doubtful; see the notes after them.", "structure": {"cell": {"a": 4.307, "b": 5.054, "c": 5.684, "alpha": 75.97, "beta": 75.12, "gamma": 75.05}, "sites": [["Fe", "1a", 0, 0, 0], ["Fe", "2i", 0.1987, 0.3103, 0.6023], ["Fe", "2i", 0.3962, 0.1021, 0.2037], ["Ni", "2i", 0.2, 0.8054, 0.5956], ["Ni", "2i", 0.4047, 0.5975, 0.1982], ["Cu", "1c", 0, 0.5, 0]], "relaxed_in": "r²SCAN", "starting_structure": "a calculated one from the Alexandria database"}, "values": {"sites": {"Fe1": {"Vzz_1e21_V_per_m2": 4.41, "asymmetry": 0.5}, "Fe2": {"Vzz_1e21_V_per_m2": -3.32, "asymmetry": 0.23}, "Fe3": {"Vzz_1e21_V_per_m2": 1.34, "asymmetry": 0.41}, "Ni1": {"Vzz_1e21_V_per_m2": -0.86, "asymmetry": 0.56, "isotope": "61Ni", "quadrupole_coupling_size_MHz": 3.36, "highest_NQR_line_MHz": 1.76}, "Ni2": {"Vzz_1e21_V_per_m2": 1.38, "asymmetry": 0.8, "isotope": "61Ni", "quadrupole_coupling_size_MHz": 5.41, "highest_NQR_line_MHz": 2.98}, "Cu": {"Vzz_1e21_V_per_m2": 1.14, "asymmetry": 0.2, "Vzz_axis": "at 75° to its shortest bond (to Ni)", "isotope": "63Cu", "quadrupole_coupling_size_MHz": 6.07, "highest_NQR_line_MHz": 3.05}}}, "ground_state": {"method": "r²SCAN", "program": "our DFT code", "energy_above_hull_meV_per_atom": 68, "magnetic_order": "ferromagnetic"}, "notes_on_the_results": {"notes": ["By Löwdin's projections, Cu's d orbitals hold 9.71 electrons, and dxy + dx²−y² − (dxz + dyz)/2 − dz² is +0.01, with z along the axis of Vzz. These counts move charge from anions to cations, so they compare only between sites with like neighbours, and to about 0.03 electron. A positive imbalance makes Vzz more positive, but uneven p orbitals, which aren't counted, often outweigh it.", "The gradient at Ni1 and Ni2 is less sure than the known error says. In our repeats of gradients over 0.3 × 10²¹ V/m² that passed our other checks, our DFT code's and VASP's sizes differed by over a quarter at 17 of 48 sites of Ni and 12 of 44 of Ir, against 4% of all others.", "At Fe1, Fe2, Fe3, Ni1 and Ni2, a coarser mesh of k-points may change the gradient by up to a quarter, or by 0.04 × 10²¹ V/m² where it is small.", "Where the asymmetry is near 1, Vzz's sign and axis say little."]}, "run_times": {"this_property": ["Our DFT code, r²SCAN single point with electric field gradients (10 atoms, 3,640 k-points, spin-polarised): 8.3 min on 32 vCPUs (Intel Xeon).", "Our DFT code, r²SCAN single point with electric field gradients (10 atoms, 1,650 k-points, spin-polarised): 4.0 min on 16 vCPUs (Intel Xeon).", "Our DFT code, r²SCAN single point (10 atoms, 800 k-points, spin-polarised): 3.9 min on 16 vCPUs (Intel Xeon).", "Together these used 6.6 vCPU-hours."]}}